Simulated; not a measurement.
{"formula": "Ca4AgAu3", "space_group": "Pmm2", "property": "optical response and colour of a metal", "method": {"name": "r²SCAN", "program": "dft", "known_error": "In our tests on 21 metals, its reflectance near 633 nm missed the measured one by 4 percentage points in the median, but by 19 to 28 in copper, TiN and AuAl₂, and in an earlier test by 38 in VN."}, "notes": ["The spectrum is that of independent particles, without local fields or spin–orbit coupling. The free electrons' damping isn't calculated, but taken as 0.1 eV. The transitions between bands are smeared by 0.1 eV, and their lifetimes, which would smooth peaks and dips, are left out.", "A reflectance is a flat surface's at normal incidence, and the colour is that of its mirror reflection in daylight. They and ε are means over polarisations. The film is free-standing and has that mean ε, and the sunlight is AM1.5G. The sphere is far smaller than the wavelength, and a value for a range is a mean over photon energy. The dip is the lowest clear local minimum from 390 to 750 nm, and its place is only rough.", "r²SCAN puts the filled d bands of Au too high, so any transitions from them begin too low, in a true metal by some tenths of an eV.", "The lowest plasmon is taken as the first energy at which ε₁ rises through zero with an ε₂ under 2, or under 5 if that zero is sharp. The strongest peak of energy loss can lie far higher. Over 8 eV ε₁ often grazes zero, so the plasmon can be many eV wide, and another zero could have counted. Its energy hasn't been tested against measurement."], "values": {"unscreened_plasma_energy_of_free_electrons_eV": 4.56, "least_unscreened_plasma_energy_over_polarisations_eV": 3.96, "polarisation_of_plasmon_and_onset": "along b", "lowest_plasmon_eV": 8.17, "interband_onset_eV": null, "reflectance_percent": {"450 nm": 51, "550 nm": 51, "633 nm": 59, "650 nm": 61}, "permittivity_at_633_nm": {"ε1": -5.4, "ε2": 8.6}, "dip_in_reflectance": {"wavelength_nm": 520, "reflectance_percent": 46}, "interband_ε2": {"0.5 eV": 34, "0.75 eV": 38, "1 eV": 27, "1.25 eV": 18, "1.5 eV": 12, "2 eV": 8.3, "3 eV": 5.3, "5 eV": 4.4}, "plasmonic_quality_−ε1/ε2_at_633_nm": 0.63, "colour_CIELAB": {"L*": 77, "a*": 6, "b*": 1, "C*": 6}, "sunlight_absorbed_by_an_opaque_piece_percent": 36, "daylight_through_a_10_nm_film_percent": 45, "width_of_hyperbolic_range_eV": 0.0, "absorption_of_a_small_sphere_in_water_um2_per_um3": {"400 to 700 nm": 37, "700 to 1350 nm": 6.8}, "mean_interband_ε2_from_800_to_2500_nm": 26}, "structure": {"cell": {"a": 4, "b": 4.601, "c": 11.099}, "sites": [["Ca", "1a", 0, 0, 0], ["Ca", "1b", 0, 0.5, 0.2752], ["Ca", "1c", 0.5, 0, 0.4911], ["Ca", "1d", 0.5, 0.5, 0.7766], ["Ag", "1a", 0, 0, 0.7111], ["Au", "1b", 0, 0.5, 0.558], ["Au", "1c", 0.5, 0, 0.2158], ["Au", "1d", 0.5, 0.5, 0.055]], "relaxed_in": "r²SCAN", "starting_structure": "a calculated one from the Alexandria database"}, "ground_state": {"method": "r²SCAN", "program": "dft", "energy_above_hull_meV_per_atom": 4, "magnetic_order": "none"}, "notes_on_the_results": {"notes": ["The free electrons' plasma energy is 4.56 eV (4.0 along a, 5.5 along b and 4.1 along c). The plasmon is given for light polarised along b, where the crystal conducts best. That polarisation's ε₁ first rises through zero at 2.34 eV, but with an ε₂ of 6.1 that is too damped to count as a plasmon. The lowest zero that is sharp, or has little loss, is the plasmon at 8.17 eV.", "Up to 8 eV, the mean ε₂ of the transitions between bands has a local peak of 4.4 at 5.0 eV. For light polarised along b, the ε₂ of the transitions between bands is already over 1 at 0.3 eV, the lowest energy that is looked at, so no onset is given. A clear window, in which it stays under 1 just above the plasmon, is looked for only where the plasmon lies under 5 eV.", "At 633 nm, by axis, ε is −4.3 + 13i along a, −7.4 + 5.7i along b and −4.5 + 7.5i along c. Depending on the polarisation, it reflects 54% along a, 68% along b and 54% along c, a contrast of 14 points.", "Between 0.5 and 5 eV, a small sphere of it in water absorbs with its most prominent peak at 3.52 eV, where its cross-section for each volume is 77 μm² per μm³ and ε is −2.2 + 4.1i for the polarisation that absorbs most. The sphere's plasmon needs ε₁ near −3.5 and a small ε₂.", "From 4.55 eV to 6.09 eV, ε₁ is negative for one polarisation and positive for another, and that is the widest of several such stretches. But to count as hyperbolic it has to be larger in size than ε₂ in both, and no such range is 0.05 eV wide. Within that stretch it comes nearest at 5.10 eV, where ε is 0.84 + 4.3i along a, −0.90 + 4.0i along b and 1.2 + 5.1i along c."]}, "run_times": {"this_property": ["r²SCAN single point with independent-particle optics (8 atoms, 288 k-points, 144-point k-mesh for the optics, 137 bands, k·p interpolation between the k-points): 1.7 min on 4 vCPUs (AMD EPYC)."]}}